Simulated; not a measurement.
{"formula": "Cr3B7O13Br", "space_group": "F-43c", "property": "a calculation that gave no result", "of": {"calculation": "magnetocrystalline anisotropy", "settings": {"functional": "r2SCAN", "self-consistent": false}}, "method": {"name": "magnetocrystalline anisotropy, for the crystal as relaxed in r²SCAN+U (U = 1 eV on Cr)", "program": "dft"}, "notes": ["The remaining notes are on the crystal's structure and ground state.", "In our tests on oxides, the gap in r²SCAN with a U missed measured ones by 0.5 eV on average, and was about as often too wide as too narrow.", "r²SCAN+U can choose the wrong magnetic order, or give one to a crystal that really has none."], "caution": "The crystal's structure or ground state is in some doubt; see the notes after the results.", "structure": {"cell": {"a": 12.141}, "sites": [["Cr", "24c", 0, 0.25, 0.25], ["B", "24d", 0.25, 0, 0], ["B", "32e", 0.0799, 0.0799, 0.0799], ["O", "8a", 0, 0, 0], ["O", "96h", 0.0191, 0.0963, 0.1797], ["Br", "8b", 0.25, 0.25, 0.25]], "relaxed_in": "r²SCAN+U (U = 1 eV on Cr)", "starting_structure": "a measured one from the Crystallography Open Database"}, "ground_state": {"method": "r²SCAN+U", "program": "dft", "energy_above_hull_meV_per_atom": 0, "magnetic_order": "antiferromagnetic"}, "notes_on_the_results": {"notes": ["The anisotropy is not settled, since the spins' response to spin–orbit coupling comes out unstable. An unstable response may be the method's fault, or the calculated collinear order may be no minimum.", "The remaining notes are on the crystal's structure and ground state.", "The lowest calculated mixture of competing phases rests on the fitted energy of Cr, with which that metal's compounds are usually off by 0.1 eV for each of its atoms, and seldom by over 0.3. Alloys and other metal-rich compounds of Cr are left out in r²SCAN+U, and one of them might lower the mixture."]}, "run_times": {"this_calculation": ["r²SCAN single point with force-theorem magnetic anisotropy, stopped by an error, 3 runs (48 atoms, 3×3×3 k-mesh, spin-polarised): 79 s to 1.8 min each on 16 vCPUs (AMD EPYC), summing to 4.7 min."]}}